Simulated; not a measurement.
{"material": "amorphous Nb₀.₇Y₀.₃O₂.₂ on InGaAs₂", "family": "amorphous insulators on silicon, germanium and other cubic channels", "design": {"channel": "InGaAs2", "host": "Nb", "guest": "Y", "share": 0.3, "nitrogen": 0}, "what": "one cell of amorphous Nb₀.₇Y₀.₃O₂.₂", "formula": "Nb21Y9O66", "method": "Quenched from the melt with the learned potential PET-MAD, which also gave the vibrations, and relaxed with its cell in r²SCAN (our DFT code). The gap with vibrations is from one snapshot, so its difference from the gap at rest is noisy. A gap is at Γ. It passes over one filled level for every 20 anions, and up to as many empty ones that are spread over fewer than ten atoms. The number of empty levels that are passed over is 0 in r²SCAN, 0 in HSE06, and in dielectric-dependent PBE0 0 at rest and 1 in the snapshot. So those four gaps may not all end on the same level. With no empty level passed over in each, and the same filled ones, the gaps would be 3.65, 4.74, 5.38 and 5.08 eV. Our DFT code is version 0.2.0, and VASP is version 6.6.1, in our patched build r10. PET-MAD gives forces in two ways, as the gradient of its energy and by a quicker direct prediction, which needn't agree with it. This cell was quenched with the gradient, and the glasses in the method's own check against measurements with the direct forces. The optical permittivity is from r²SCAN in VASP.", "check_against_measurements": {"summary": "This method failed its check, against internal photoemission from one group on 12 channels and photoemission from seven groups on silicon. Between channels, a change in the insulator's conduction edge over the channel's valence edge was 0.68 eV off (root mean square), where 0.5 was allowed and predicting no change gives 0.70. A change of insulator was 0.69 eV off for electrons, against 0.64, and 0.87 for holes, against 0.92. Without silica, both were about twice as far off as predicting no change. Against internal photoemission, the conduction edges of insulators other than silica lay 0.5 eV too low on silicon, on average, and 0.5 eV too high on germanium. Barriers for holes were 0.7 eV too high on average, and Al₂O₃'s and HfO₂'s on silicon 0.9 to 2.3 eV too high. Nine of the alloy channels weren't compared, SiGe among them. The channel's gap, which the barrier for electrons subtracts, is unchecked, as are the density, the permittivity and the bonds.", "properties": {}}, "caveats": ["By our own rule, a cell is partly crystallised if its cations' strongest Bragg peak is over half a perfect crystal's. Glassy ones have 0.15 to 0.4 of it, and some lie between.", "The hybrid's gaps of these glasses can miss those of real films by about 2 eV either way. Silica's is 9.9 eV against a measured 8.9 (Afanas'ev and Stesmans, 2000)."], "quench_ps": 14.4, "partly_crystallised": false, "density_g_cm3": 4.534, "optical_permittivity_zz": 4.236, "gap_ev": {"r2scan": 3.653, "hse06": 4.745, "dielectric_dependent_pbe0": 5.383, "dielectric_dependent_pbe0_with_vibrations": 5.136}, "cations": {"Nb": {"anions_around": 5.571, "median_bond_angstrom": 1.942}, "Y": {"anions_around": 7.0, "median_bond_angstrom": 2.334}}, "largest_force_left_ev_angstrom": 0.021, "structure_from_learned_potential": {"lattice_angstrom": [[11.196, 0.0, 0.0], [0.0, 11.196, 0.0], [0.0, 0.0, 11.196]], "sites_fractional": [["O", 0.2083, 0.6917, 0.0692], ["Y", 0.1211, 0.748, 0.4623], ["O", 0.3362, 0.9322, 0.1724], ["O", 0.8413, 0.9229, 0.7966], ["Nb", 0.8922, 0.1865, 0.548], ["Nb", 0.473, 0.6033, 0.2257], ["O", 0.3336, 0.1228, 0.487], ["O", 0.9363, 0.1729, 0.3824], ["O", 0.071, 0.0134, 0.8542], ["O", 0.2835, 0.9321, 0.7208], ["Nb", 0.7794, 0.7864, 0.3568], ["O", 0.3053, 0.7038, 0.5503], ["Y", 0.6447, 0.4302, 0.4835], ["O", 0.7884, 0.327, 0.8822], ["O", 0.6926, 0.7379, 0.8545], ["Nb", 0.8674, 0.7271, 0.9008], ["Nb", 0.0661, 0.1023, 0.0037], ["O", 0.5338, 0.7687, 0.6882], ["Nb", 0.6524, 0.4044, 0.8171], ["O", 0.2241, 0.3262, 0.3331], ["O", 0.5255, 0.6853, 0.086], ["Nb", 0.2332, 0.0296, 0.5859], ["O", 0.3947, 0.2678, 0.972], ["O", 0.0305, 0.4367, 0.7783], ["O", 0.7599, 0.9197, 0.2602], ["O", 0.7771, 0.141, 0.1894], ["O", 0.6612, 0.7862, 0.4765], ["O", 0.9931, 0.4034, 0.3405], ["O", 0.9906, 0.6047, 0.2224], ["O", 0.0712, 0.8641, 0.6682], ["Nb", 0.4746, 0.9347, 0.7281], ["O", 0.7485, 0.2542, 0.5472], ["O", 0.214, 0.6796, 0.7719], ["O", 0.2529, 0.8883, 0.9581], ["O", 0.2602, 0.3865, 0.8034], ["O", 0.6315, 0.9911, 0.715], ["O", 0.5071, 0.5829, 0.5492], ["O", 0.2229, 0.3889, 0.5769], ["O", 0.8728, 0.0693, 0.9902], ["Nb", 0.4622, 0.7398, 0.5163], ["Nb", 0.5378, 0.6942, 0.9153], ["Nb", 0.1198, 0.4373, 0.449], ["O", 0.4388, 0.9191, 0.5597], ["O", 0.1936, 0.5622, 0.3571], ["O", 0.4781, 0.8594, 0.8939], ["Y", 0.7357, 0.1182, 0.8448], ["O", 0.7164, 0.4687, 0.6758], ["Nb", 0.853, 0.5151, 0.285], ["Y", 0.273, 0.3135, 0.1188], ["O", 0.632, 0.02, 0.0176], ["O", 0.0289, 0.7803, 0.9062], ["O", 0.4202, 0.6151, 0.8456], ["O", 0.8142, 0.5428, 0.4521], ["O", 0.7655, 0.3565, 0.3283], ["O", 0.0014, 0.2275, 0.1123], ["Y", 0.9074, 0.5195, 0.6464], ["Nb", 0.7718, 0.9829, 0.0947], ["O", 0.1278, 0.4501, 0.0892], ["O", 0.8746, 0.6943, 0.7253], ["O", 0.7631, 0.6599, 0.2475], ["Nb", 0.1541, 0.5862, 0.1853], ["O", 0.407, 0.2081, 0.2289], ["O", 0.1566, 0.7712, 0.2695], ["O", 0.4352, 0.0788, 0.824], ["O", 0.059, 0.5705, 0.5359], ["O", 0.2753, 0.189, 0.7145], ["Nb", 0.3654, 0.2478, 0.3815], ["O", 0.2248, 0.1296, 0.0458], ["O", 0.0751, 0.2413, 0.883], ["O", 0.0649, 0.9638, 0.1115], ["O", 0.8934, 0.1576, 0.7304], ["O", 0.4473, 0.7231, 0.3406], ["O", 0.4774, 0.3369, 0.4537], ["Y", 0.7265, 0.8163, 0.6664], ["O", 0.5786, 0.5081, 0.2947], ["Nb", 0.1986, 0.8594, 0.1315], ["O", 0.8613, 0.4109, 0.1446], ["Y", 0.3374, 0.5361, 0.6854], ["O", 0.3406, 0.5093, 0.1819], ["O", 0.5865, 0.2401, 0.8229], ["O", 0.8771, 0.0084, 0.5632], ["O", 0.0004, 0.3302, 0.5769], ["Nb", 0.8771, 0.2544, 0.2444], ["Nb", 0.1686, 0.8229, 0.8202], ["Y", 0.4099, 0.0238, 0.0115], ["Nb", 0.9656, 0.9921, 0.7128], ["O", 0.4801, 0.3989, 0.7332], ["Nb", 0.4033, 0.2602, 0.8083], ["O", 0.617, 0.5208, 0.9239], ["O", 0.8176, 0.8309, 0.0365], ["O", 0.1832, 0.9347, 0.4689], ["O", 0.9225, 0.7856, 0.4302], ["Nb", 0.1279, 0.3038, 0.728], ["O", 0.8854, 0.5781, 0.9525], ["Y", 0.9624, 0.3929, 0.9702], ["O", 0.0896, 0.1185, 0.6206]]}, "structure_after_r2scan": {"lattice_angstrom": [[11.228, 0.193, 0.007], [0.193, 11.241, -0.365], [0.007, -0.365, 11.062]], "sites_fractional": [["O", 0.206, 0.6941, 0.0694], ["Y", 0.1077, 0.7464, 0.4677], ["O", 0.3317, 0.9297, 0.1842], ["O", 0.841, 0.9326, 0.7684], ["Nb", 0.906, 0.1901, 0.5385], ["Nb", 0.4689, 0.6009, 0.2257], ["O", 0.3306, 0.1061, 0.451], ["O", 0.9541, 0.1769, 0.3701], ["O", 0.0638, 0.0092, 0.8481], ["O", 0.2747, 0.9344, 0.7319], ["Nb", 0.764, 0.7983, 0.3589], ["O", 0.2983, 0.707, 0.5546], ["Y", 0.6433, 0.4259, 0.4769], ["O", 0.7863, 0.3225, 0.8819], ["O", 0.6896, 0.7444, 0.862], ["Nb", 0.8675, 0.7241, 0.9053], ["Nb", 0.0684, 0.0951, 0.0014], ["O", 0.5225, 0.7676, 0.6938], ["Nb", 0.6529, 0.4018, 0.8129], ["O", 0.2415, 0.3265, 0.3234], ["O", 0.5251, 0.6862, 0.0944], ["Nb", 0.2582, 0.0268, 0.5816], ["O", 0.3961, 0.2935, 0.9742], ["O", 0.0295, 0.4293, 0.7765], ["O", 0.7479, 0.9284, 0.2641], ["O", 0.7834, 0.1471, 0.1953], ["O", 0.6466, 0.7934, 0.4805], ["O", 0.9998, 0.4012, 0.3376], ["O", 0.9906, 0.6106, 0.2414], ["O", 0.064, 0.8445, 0.6643], ["Nb", 0.4634, 0.9352, 0.7538], ["O", 0.7611, 0.2573, 0.5323], ["O", 0.2154, 0.6765, 0.777], ["O", 0.2384, 0.8899, 0.9657], ["O", 0.2642, 0.3825, 0.8005], ["O", 0.6181, 0.9841, 0.7288], ["O", 0.5, 0.578, 0.5464], ["O", 0.2298, 0.3895, 0.57], ["O", 0.8724, 0.0651, 0.9894], ["Nb", 0.4533, 0.7361, 0.525], ["Nb", 0.5389, 0.6943, 0.9242], ["Nb", 0.1281, 0.4387, 0.4446], ["O", 0.4243, 0.9269, 0.5751], ["O", 0.1949, 0.5656, 0.3592], ["O", 0.4719, 0.8613, 0.9112], ["Y", 0.7426, 0.1146, 0.8408], ["O", 0.7159, 0.4634, 0.6749], ["Nb", 0.8556, 0.5241, 0.2883], ["Y", 0.2629, 0.32, 0.1132], ["O", 0.6307, 0.0257, 0.0256], ["O", 0.023, 0.7833, 0.9047], ["O", 0.4229, 0.6173, 0.8503], ["O", 0.8124, 0.542, 0.4587], ["O", 0.7704, 0.3642, 0.3236], ["O", 0.0022, 0.234, 0.1007], ["Y", 0.9068, 0.5115, 0.6434], ["Nb", 0.7709, 0.9914, 0.0997], ["O", 0.1207, 0.4583, 0.0858], ["O", 0.8677, 0.6869, 0.7283], ["O", 0.7516, 0.6607, 0.2543], ["Nb", 0.1549, 0.595, 0.1864], ["O", 0.4138, 0.1855, 0.2025], ["O", 0.1487, 0.7759, 0.2725], ["O", 0.4276, 0.0817, 0.8517], ["O", 0.058, 0.5692, 0.5394], ["O", 0.3035, 0.1866, 0.6931], ["Nb", 0.3767, 0.2299, 0.3623], ["O", 0.2254, 0.1324, 0.0439], ["O", 0.0875, 0.237, 0.8754], ["O", 0.0637, 0.9777, 0.1211], ["O", 0.8918, 0.1574, 0.7185], ["O", 0.4394, 0.7212, 0.346], ["O", 0.4943, 0.3072, 0.4402], ["Y", 0.7166, 0.8056, 0.6737], ["O", 0.5692, 0.5004, 0.2925], ["Nb", 0.1947, 0.8631, 0.1375], ["O", 0.8637, 0.419, 0.1446], ["Y", 0.3367, 0.5315, 0.6885], ["O", 0.3331, 0.5152, 0.1766], ["O", 0.5886, 0.2349, 0.8153], ["O", 0.9074, 0.0127, 0.5339], ["O", 0.013, 0.326, 0.57], ["Nb", 0.8868, 0.262, 0.2431], ["Nb", 0.1629, 0.8235, 0.8198], ["Y", 0.4131, 0.0353, 0.0426], ["Nb", 0.9709, 0.9908, 0.6895], ["O", 0.484, 0.3989, 0.7362], ["Nb", 0.411, 0.2612, 0.8109], ["O", 0.6237, 0.526, 0.9233], ["O", 0.8198, 0.8337, 0.0429], ["O", 0.1765, 0.9308, 0.4825], ["O", 0.9049, 0.7853, 0.4347], ["Nb", 0.134, 0.2962, 0.7253], ["O", 0.8887, 0.5784, 0.956], ["Y", 0.9602, 0.3906, 0.9649], ["O", 0.105, 0.1197, 0.6333]]}, "run_times": ["r²SCAN and HSE06 on the channel's crystal in our DFT code (8 atoms): 279 s on 16 vCPUs (AMD EPYC).", "melt and quench of the insulator on the channel with PET-MAD, 10 runs (228 atoms): 1,077 to 1,398 s each on 16 vCPUs (AMD EPYC).", "r²SCAN relaxation of the stack in our DFT code, 10 runs (228 atoms): 304 to 681 s each on 16 vCPUs (AMD EPYC, Intel Xeon).", "melt, quench and vibrations of the glass with PET-MAD, on its energy's gradient, 6 runs (96 atoms): 3,124 to 3,874 s each on 4 vCPUs (AMD EPYC).", "r²SCAN relaxation of the glass in our DFT code, 6 runs (96 atoms): 158 to 587 s each on 16 vCPUs (AMD EPYC).", "levels of the glass in our DFT code, once with HSE06 and twice with dielectric-dependent PBE0, 6 runs (96 atoms): 201 to 412 s each on 16 vCPUs (AMD EPYC, Intel Xeon)."]}